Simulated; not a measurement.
{"fragment": "IrCl(CO)3", "formula": "IrC3O3Cl", "covered_by": "Si*, 8 in the cell, or 7.8 a nm²", "face": "Ir(111)", "about": "Part of a network of reactions for the thermal atomic layer deposition of Ir on itself. The slab was cut from the crystal at rev-vdW-DF2's lattice (a = 3.859 Å), and is 11.1 Å thick, with its lowest 67% of atoms held. In rev-vdW-DF2's tests of this slab with Cl, CO and an adatom, a finer k-mesh than the energies' moved an energy of adsorption by up to 0.02 eV (1.0%), a wider cell (where the site was the same) by 0.05 eV (2.3%), and more held layers by 0.06 eV (2.9%), where the percentages are of those energies' mean size.", "method": "Plane-wave PAW DFT in our DFT code. rev-vdW-DF2 made the structures and vibrations, from starts that learned potentials proposed, and r²SCAN+rVV10, optB88-vdW and RPBE are single points on those structures. optB88-vdW is close kin to rev-vdW-DF2, so their agreement shows little. RPBE has no dispersion, so it binds large fragments too weakly, to the slab and to each other. A star marks what is adsorbed. Energies are electronic, with no zero-point energy unless they say so. PET-MAD ran with D3 dispersion. The slab is Ir96, with its lowest 64 atoms held, in a cell of 1.03 nm² by 30 Å, with a dipole correction. Its k-mesh is 2×2 shifted for structures and 3×3 shifted for energies, which are extrapolated from a Gaussian smearing of 0.2 eV. Each energy had a search for lower electronic states. rev-vdW-DF2's also tested for a magnet, and the other methods have spin only where it found one. In a bond or a structure the slab's atoms are marked (s) and the layer's (l), and z is from the slab's highest atom under the layer alone. Atoms count as bonded within 1.22 times the sum of their covalent radii plus 0.1 Å, and hollows of different stacking aren't told apart. Wavenumbers are with the slab held still, so by the reduced mass the stretch of a bond to one of its atoms is too low, by up to about half where that atom is much the lighter. The layer is held still too, so the stretch of a heavy atom's bond to one of its light atoms can be several times too low. The layer serves as the surface. Its atoms stay near their places in the lowest arrangement found in which all touch the slab, and none of the slab's moves by over about 1.8 Å. Each energy is taken against that layer alone. Whatever the equation names is added to the whole layer. Whether such a layer would form, or last at a process's temperature, isn't tested here.", "the_layer_alone_in_rev-vdW-DF2": {"copies_by_their_bonds": {"Si to 3 Ir": 8}, "contacts_of_bonding_length_between_copies": {"Si–Si": 8}}, "known_errors": ["Against 9 binding energies of H, O and small molecules on Ru, Rh and Ir, derived from measurements, the mean absolute error was 0.33 eV (29% of the mean size) in rev-vdW-DF2, 0.49 (43%) in r²SCAN+rVV10, 0.33 (29%) in optB88-vdW and 0.29 (25%) in RPBE. In rev-vdW-DF2, all of them were too strong. RPBE's error is mostly that of NH₃ and two alkanes, which it binds too weakly or not at all. In rev-vdW-DF2, 7 differences between them of over 0.2 eV (0.61 on average) were 25% off, and 100% had the right sign. So rev-vdW-DF2 missed our pass mark (0.2 eV and 25%, with differences under 50% off and 85% right in sign). Trends between faces are barely tested. No measured case had a halogen, a precursor or a large ligand, or was on Mo or a compound.", "In all 26 whole reactions that were checked against tabulated enthalpies (of metal halides, carbonyls and RuO₄), all four methods put the way from the gaseous precursor to the film too far uphill, by a mean 1.6 to 1.9 eV a molecule (47% to 57% of the mean size). Their spread doesn't show this error, and how it's shared among the steps is unknown.", "That check is of clean faces. Among spectators only two values were checked, water's binding among O on Ru and CO's barrier to burning among O on Rh (with 0.44 of a layer, against the measured 0.5), and the mean absolute error was 0.18 eV (20% of the mean size) in rev-vdW-DF2, 0.33 (37%) in r²SCAN+rVV10, 0.18 (21%) in optB88-vdW and 0.27 (30%) in RPBE. These are too few for a pass.", "A lower arrangement may exist. A fragment that is no step's reactant has seldom had such a start.", "Of 161 random states and tops on covered faces, a search twice as long from another seed found one lower by over 0.1 eV for 29 (18%), by 1.12 eV at most, and only a higher one for 25. It found one for 1 of the 2 that had none.", "In 14 random cases with no spin in the narrower cells, VASP's r²SCAN+rVV10 gave the saddles' heights over their two ends within 0.008 eV of this program's on average (1.0% of their mean size), and 0.04 eV at worst."], "search": "The learned potential PET-MAD relaxed 112 starts, and then 96 changes to the lowest. The starts brought the free molecule down onto the layer, and as that could bond its centre to the surface, 72 more were docked. Another learned potential relaxed the lowest again, with more starts. DFT relaxed 2 of the proposed structures.", "reaction": "IrCl(CO)3(g) → IrCl(CO)3*", "its_energy_eV": {"covered": {"rev-vdW-DF2": -2.48, "r²SCAN+rVV10": -3.25, "optB88-vdW": -2.35, "RPBE": -0.91, "range": "2.34 eV, 104% of their mean size (0.90 eV without RPBE)", "signs": "agree"}, "clean": {"rev-vdW-DF2": -3.33, "r²SCAN+rVV10": -3.95, "optB88-vdW": -3.24, "RPBE": -1.56}}, "rise_from_the_clean_face_eV": {"rev-vdW-DF2": 0.85, "r²SCAN+rVV10": 0.7, "optB88-vdW": 0.88, "RPBE": 0.64, "range": "0.24 eV, 31% of their mean size (0.18 eV without RPBE)", "signs": "agree"}, "in_rev-vdW-DF2": {"bonded": "Ir to 1 Ir and 2 Si; C to 1 Ir and 1 Si; O to 1 Si; C to 1 Si; Cl to 1 Si", "bonded_on_the_clean_face": "Ir to 3 Ir; C to 1 Ir (×2); Cl to 1 Ir", "bonds_to_the_slab_Å": {"Ir1–Si(l)": [2.42, 2.65], "Ir1–Ir(s)": [2.88], "C2–Ir(s)": [1.93], "C2–Si(l)": [2.4], "O3–Si(l)": [1.75], "C6–Si(l)": [2.0], "Cl8–Si(l)": [2.13]}, "own_bonds_Å": {"Ir1–C2": 1.97, "C2–O3": 1.33, "Ir1–C4": 1.88, "C4–O5": 1.15, "Ir1–C6": 2.15, "C6–O7": 1.19}, "bader_charge_e": -2.03, "bader_charges_e": {"Ir1": 0.21, "C2": 0.43, "O3": -1.3, "C4": 1.0, "O5": -1.08, "C6": 0.42, "O7": -1.06, "Cl8": -0.65}, "work_function_eV": {"the_layer_alone": 5.23, "with_it": 5.19}, "structure_Å": "Ir1 0.00 0.00 2.97; C2 1.81 0.08 2.19; O3 2.79 0.45 3.01; C4 0.57 -0.49 4.69; O5 0.89 -0.83 5.75; C6 0.15 2.10 3.37; O7 0.64 2.62 4.32; Cl8 -2.65 0.42 3.77; Ir(s) -0.57 -0.12 0.15; Si(l) -0.46 -2.07 1.81; Si(l) -2.23 0.67 1.70; Ir(s) 2.10 -0.09 0.29; Si(l) 4.00 1.00 1.87; Si(l) -0.47 3.05 1.72"}, "doubts": ["Some of these results are doubtful; see the notes after them."], "notes_on_the_results": {"doubts": ["IrCl(CO)3* is 0.63 eV higher in rev-vdW-DF2 in the lowest pose found with no bond past the usual limit.", "On PET-MAD 80 of 112 starts of IrCl(CO)3* broke up, so it may split as it lands. Its state is only the lowest that stayed whole.", "On PET-MAD 22 of 64 starts of IrCl(CO)3* on the clean face broke up, so it may split as it lands. Its state is only the lowest that stayed whole."]}, "run_times": ["a search for a fragment's layers with the learned potential PET-MAD (114 atoms): 1,962 s on 16 vCPUs (AMD EPYC).", "anneals by molecular dynamics, and relaxations with a learned potential, and not DFT (104 atoms): 110 s on one shared H100.", "relaxations with a learned potential, and not DFT, 2 runs (104 to 112 atoms): 1 to 25 s each on one shared H100.", "rev-vdW-DF2 relaxation of a slab in our DFT code, 7 runs (104 to 112 atoms): 64 to 796 s each on 16 vCPUs (AMD EPYC, Intel Xeon).", "rev-vdW-DF2 single point on a slab in our DFT code, with a search for lower electronic states, 4 runs (104 to 112 atoms): 35 to 1,056 s each on 16 vCPUs (AMD EPYC, Intel Xeon).", "a search for a fragment's poses with the learned potential PET-MAD (112 atoms): 2,524 s on 16 vCPUs (AMD EPYC).", "r²SCAN+rVV10 single point on a slab in our DFT code, with a search for lower electronic states, 2 runs (104 to 112 atoms): 284 to 762 s each on 16 vCPUs (AMD EPYC, Intel Xeon).", "optB88-vdW single point on a slab in our DFT code, with a search for lower electronic states, 2 runs (104 to 112 atoms): 68 to 112 s each on 16 vCPUs (AMD EPYC, Intel Xeon).", "RPBE single point on a slab in our DFT code, with a search for lower electronic states, 2 runs (104 to 112 atoms): 51 to 87 s each on 16 vCPUs (AMD EPYC, Intel Xeon).", "rev-vdW-DF2 force constants of an adsorbate by finite differences in our DFT code, 2 runs (112 atoms): 888 to 1,349 s each on 16 vCPUs (AMD EPYC, Intel Xeon)."]}